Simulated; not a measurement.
{"material": "amorphous SiO₂/largely crystalline HfO₂ with an oxide layer of 75% Yb and 25% Ba", "family": "dipole layers between amorphous silica and largely crystalline hafnia", "design": {"dopant": "Ba", "codopant": "Yb", "share": 75}, "added_cations_1e14_per_cm2": {"Ba": 1.81, "Yb": 5.44}, "method": "Learned potentials made this structure. NEP89 quenched the two films, and PET-MAD relaxed them, and then, with every mass set to 25 u, melted the middle of the stack at 5000 K, held it at 3200 K for 4.5 ps, cooled it to 1400 K in 9 ps and then to 100 K, and relaxed it. r²SCAN in VASP at 420 eV (PAW, Γ point, dipole correction) then relaxed it for up to 12 steps, towards 0.12 eV/Å. Atoms tagged 0 stayed where the potentials put them, and those tagged 2 moved as one body. A threshold shift is the vacuum step of a blank, which is the same stack with a layer of HfO₂, less this stack's. The learned potential is poor for open 4f shells, so it melted Lu in place of Yb, and only the DFT relaxation tells the two apart. There Yb is trivalent, with its 4f electrons held in the core, so their levels are left out of the gap. Our DFT code has no PAW file of Eu, Gd or Yb with 4f in the core, so VASP calculated these cells. The undoped ones are our DFT code's.", "check_against_measurements": "This method missed its check: for six elements, differences between mean shifts were 0.32 V off, where 0.25 was allowed and predicting no change gives 0.44. That supports a large change's direction, and not its size. The other quantities are unchecked. No measured shift was compared for Ba. No measured shift was compared for Yb.", "limits": "There is no silicon channel, gate metal or fixed charge, and the layer was put at the interface by hand. The potentials have no explicit long-range electrostatics. PET-MAD's energies favour large dipoles more than r²SCAN's do, so it probably exaggerates differences between layers. The slab's free faces can set its gap. The melt's height is fixed by an assumed volume for each oxide, which the added thickness mostly repeats.", "note": "This is one small glass. Its step scatters from glass to glass by 0.6 to 1.2 V, depending on the layer, so only the mean of many is a prediction. A state's shares are of its weight inside VASP's PAW spheres, and another division would give other shares.", "zero_of_the_shifts": "The blank only adds HfO₂ to HfO₂, which should shift nothing, yet its vacuum step lies 0.26 ± 0.05 V from that of the stack with no layer, for an unknown cause. So the zero of these shifts is unsure by about that much, and those from the blank were mostly more negative than the measured ones.", "threshold_shift_of_all_cells_V": {"mean": -0.688, "standard_error": 0.084, "cells": 128, "mean_from_the_stack_with_no_layer": -0.423}, "r2SCAN": {"vacuum_step_hafnia_less_silica_eV": -0.973, "slab_gap_eV": 3.922, "highest_filled_state_shares": {"Si": 0.0, "O": 0.89, "Hf": 0.11, "Yb": 0.0, "Ba": 0.0}, "lowest_empty_state_shares": {"Si": 0.0, "O": 0.14, "Hf": 0.84, "Yb": 0.02, "Ba": 0.0}, "threshold_shift_V": -0.536, "largest_force_left_eV_per_angstrom": 0.084, "dopants": {"Ba": {"effective_coordination_number": 5.41, "oxygen_bond_angstrom": 2.727, "share_of_its_oxygens_on_Si": 0.38, "share_of_its_oxygens_on_Hf": 0.62}, "Yb": {"effective_coordination_number": 4.84, "oxygen_bond_angstrom": 2.176, "share_of_its_oxygens_on_Si": 0.58, "share_of_its_oxygens_on_Hf": 0.42}}, "Si_O_Si_bridges": 41, "oxygens_on_one_Si": 14, "O_O_bonds": 0}, "structure_from_the_learned_potentials": {"cell_angstrom": [10.5, 10.5, 30.0], "elements": "Si O O O O O O Si O Si O O Si O Si Si O O O O O O O Si O Si Si Si O Si O O Si O Si O O O Si Si O O O O O O Si Si O O O O O O Si Si O O O O O Si Si O O O O Si O Si O Si O Hf Hf O Hf Hf Hf O O Hf Hf O O Hf Hf O Hf O O O O O O O Hf O Hf Hf O O O Hf O O O O O O Hf O O Hf O O O Hf O O O Hf O O O Hf O Hf O O O O O O O Hf Hf O Hf Hf O O O O O Yb O O O O Yb O Yb Ba Yb O Yb O O Ba O Yb O", "tags": "0001010101010001011001101010100111000001011010011110001100101100101111101222212122212212112121222111122122112211111112222221122111212121122121111111111111111111111", "positions_angstrom": [[4.192, 7.309, 6.604], [10.113, 2.678, 7.28], [5.676, 0.878, 5.482], [3.107, 1.238, 13.206], [7.445, 2.252, 6.988], [3.114, 8.17, 13.491], [2.158, 2.069, 6.759], [6.612, 8.953, 11.596], [2.629, 6.923, 6.377], [1.582, 1.796, 12.806], [1.363, 6.406, 8.705], [2.098, 5.218, 10.851], [7.486, 5.762, 8.939], [6.693, 7.176, 8.826], [5.198, 10.013, 6.301], [8.426, 0.264, 10.158], [8.448, 8.192, 6.738], [7.79, 5.411, 10.512], [7.844, 7.749, 11.724], [10.499, 6.681, 6.337], [5.989, 3.708, 5.614], [3.694, 3.28, 10.592], [1.946, 7.702, 11.078], [3.377, 1.341, 7.554], [0.728, 9.135, 12.798], [1.363, 6.176, 7.077], [10.006, 10.189, 12.748], [5.959, 2.256, 6.365], [4.843, 1.611, 16.385], [1.162, 3.162, 7.44], [6.44, 9.789, 7.323], [4.199, 5.039, 12.483], [1.231, 6.459, 10.306], [9.638, 0.071, 11.206], [8.837, 1.728, 7.585], [5.156, 6.067, 6.245], [8.263, 9.516, 9.141], [6.666, 4.734, 7.985], [5.213, 7.354, 9.442], [10.265, 5.926, 14.129], [4.788, 8.552, 5.698], [3.936, 4.009, 15.677], [4.619, 5.925, 10.042], [4.737, 2.256, 7.465], [7.113, 10.445, 11.094], [1.644, 3.34, 8.996], [6.424, 5.077, 6.391], [5.279, 3.109, 15.88], [8.88, 9.651, 13.752], [9.027, 3.206, 15.283], [1.62, 3.302, 13.312], [8.926, 6.031, 8.255], [8.643, 1.626, 9.193], [3.774, 10.405, 6.971], [0.035, 3.334, 15.856], [8.716, 6.361, 11.485], [4.245, 7.67, 8.202], [7.83, 5.786, 5.89], [5.414, 8.452, 10.598], [1.404, 4.589, 6.754], [1.011, 6.624, 13.398], [1.756, 7.918, 12.688], [8.938, 6.659, 6.745], [8.978, 0.225, 6.973], [0.268, 1.005, 13.374], [2.813, 1.052, 9.052], [10.165, 6.521, 10.789], [2.444, 2.353, 10.005], [1.529, 1.746, 11.171], [3.7, 4.926, 10.969], [5.987, 9.121, 13.054], [8.029, 9.513, 7.53], [6.572, 1.502, 18.699], [9.558, 1.66, 24.091], [4.31, 9.493, 22.99], [0.811, 8.054, 24.514], [6.059, 1.658, 24.092], [9.715, 0.427, 20.387], [9.558, 6.909, 24.09], [4.297, 10.161, 18.053], [2.56, 8.376, 22.698], [7.808, 9.496, 22.993], [2.559, 6.906, 24.087], [4.283, 4.596, 20.684], [0.806, 5.613, 24.457], [0.809, 4.242, 22.988], [9.362, 5.887, 20.49], [7.804, 5.616, 24.463], [2.624, 0.839, 20.39], [7.842, 0.911, 16.449], [7.81, 2.808, 24.517], [7.701, 8.732, 16.807], [6.059, 3.128, 22.702], [0.877, 9.73, 20.88], [7.81, 8.057, 24.518], [4.308, 8.054, 24.516], [7.808, 4.246, 22.991], [0.896, 1.801, 20.714], [7.902, 8.013, 18.67], [6.277, 10.426, 17.128], [7.826, 7.179, 20.604], [2.559, 3.126, 22.696], [4.307, 2.805, 24.516], [4.577, 8.361, 19.279], [7.804, 0.367, 24.466], [9.547, 0.407, 22.506], [5.957, 6.856, 18.694], [6.411, 9.403, 19.027], [0.811, 2.804, 24.515], [2.554, 0.402, 22.505], [0.818, 3.183, 19.14], [7.763, 4.552, 20.749], [2.601, 10.204, 15.647], [2.95, 0.874, 17.135], [0.661, 8.004, 17.213], [10.146, 3.842, 17.427], [5.484, 9.338, 15.578], [0.81, 9.492, 22.989], [9.558, 8.381, 22.702], [6.054, 0.406, 22.506], [0.806, 0.364, 24.458], [4.309, 4.244, 22.989], [2.556, 5.652, 22.504], [9.501, 9.297, 19.048], [9.082, 6.298, 18.486], [6.059, 6.906, 24.09], [6.053, 5.655, 22.504], [5.95, 5.719, 20.45], [9.579, 1.904, 19.009], [2.807, 7.513, 18.855], [4.309, 0.363, 24.461], [0.694, 6.986, 20.362], [6.06, 8.379, 22.702], [2.502, 2.255, 18.705], [9.547, 5.656, 22.505], [5.936, 0.591, 20.35], [0.997, 8.567, 19.067], [9.559, 3.13, 22.702], [2.559, 1.657, 24.089], [2.526, 5.876, 20.268], [4.309, 5.612, 24.46], [1.736, 5.048, 18.558], [7.837, 10.409, 20.92], [0.663, 4.458, 20.784], [1.059, 2.127, 16.11], [7.397, 4.516, 14.624], [9.056, 5.57, 12.955], [4.351, 1.737, 20.65], [4.382, 7.045, 20.777], [4.286, 9.708, 20.773], [7.301, 8.323, 14.681], [6.525, 3.848, 16.623], [0.171, 6.016, 17.128], [4.136, 6.672, 15.57], [8.069, 2.589, 17.597], [9.392, 6.676, 15.246], [3.69, 3.401, 13.611], [5.836, 3.054, 14.308], [1.829, 10.352, 18.595], [10.21, 10.19, 16.034], [0.535, 4.805, 15.152], [4.045, 9.964, 14.078], [6.475, 6.373, 14.767]]}, "structure_after_r2SCAN": {"cell_angstrom": [10.5, 10.5, 30.0], "elements": "Si O O O O O O Si O Si O O Si O Si Si O O O O O O O Si O Si Si Si O Si O O Si O Si O O O Si Si O O O O O O Si Si O O O O O O Si Si O O O O O Si Si O O O O Si O Si O Si O Hf Hf O Hf Hf Hf O O Hf Hf O O Hf Hf O Hf O O O O O O O Hf O Hf Hf O O O Hf O O O O O O Hf O O Hf O O O Hf O O O Hf O O O Hf O Hf O O O O O O O Hf Hf O Hf Hf O O O O O Yb O O O O Yb O Yb Ba Yb O Yb O O Ba O Yb O", "tags": "0001010101010001011001101010100111000001011010011110001100101100101111101222212122212212112121222111122122112211111112222221122111212121122121111111111111111111111", "positions_angstrom": [[4.192, 7.309, 6.604], [10.113, 2.678, 7.28], [5.676, 0.878, 5.482], [3.105, 1.495, 13.218], [7.445, 2.252, 6.988], [3.126, 8.425, 13.495], [2.158, 2.069, 6.759], [6.558, 9.04, 11.579], [2.629, 6.923, 6.377], [1.572, 2.005, 12.794], [1.363, 6.406, 8.705], [2.072, 5.288, 10.846], [7.486, 5.762, 8.939], [6.693, 7.176, 8.826], [5.198, 10.013, 6.301], [8.388, 0.291, 10.141], [8.448, 8.192, 6.738], [7.814, 5.49, 10.529], [7.824, 7.889, 11.678], [10.499, 6.681, 6.337], [5.989, 3.708, 5.614], [3.683, 3.33, 10.572], [2.03, 7.804, 11.012], [3.377, 1.341, 7.554], [0.861, 9.438, 12.603], [1.363, 6.176, 7.077], [10.061, 10.379, 12.709], [5.959, 2.256, 6.365], [4.879, 2.042, 16.326], [1.162, 3.162, 7.44], [6.44, 9.789, 7.323], [4.185, 5.173, 12.425], [1.245, 6.557, 10.301], [9.586, 0.203, 11.2], [8.837, 1.728, 7.585], [5.156, 6.067, 6.245], [8.263, 9.516, 9.141], [6.666, 4.734, 7.985], [5.213, 7.354, 9.442], [10.263, 6.281, 14.082], [4.788, 8.552, 5.698], [3.915, 4.383, 15.687], [4.62, 5.918, 9.985], [4.737, 2.256, 7.465], [7.039, 10.516, 11.02], [1.644, 3.34, 8.996], [6.424, 5.077, 6.391], [5.307, 3.544, 15.85], [8.972, 9.815, 13.737], [9.071, 3.68, 15.279], [1.58, 3.53, 13.243], [8.926, 6.031, 8.255], [8.643, 1.626, 9.193], [3.774, 10.405, 6.971], [0.085, 3.824, 15.845], [8.718, 6.526, 11.442], [4.245, 7.67, 8.202], [7.83, 5.786, 5.89], [5.384, 8.462, 10.598], [1.404, 4.589, 6.754], [0.961, 6.955, 13.284], [1.824, 8.165, 12.596], [8.938, 6.659, 6.745], [8.978, 0.225, 6.973], [0.252, 1.223, 13.374], [2.813, 1.052, 9.052], [10.172, 6.696, 10.759], [2.457, 2.37, 10.001], [1.53, 1.807, 11.175], [3.673, 4.973, 10.928], [5.978, 9.289, 13.047], [8.029, 9.513, 7.53], [6.589, 2.099, 18.626], [9.578, 2.397, 24.024], [4.33, 10.23, 22.923], [0.832, 8.791, 24.447], [6.079, 2.395, 24.024], [9.731, 1.073, 20.335], [9.578, 7.646, 24.023], [4.321, 10.745, 18.026], [2.58, 9.113, 22.63], [7.828, 10.233, 22.926], [2.58, 7.643, 24.02], [4.289, 5.284, 20.638], [0.826, 6.35, 24.39], [0.829, 4.979, 22.921], [9.391, 6.541, 20.437], [7.824, 6.353, 24.396], [2.651, 1.485, 20.324], [7.834, 1.438, 16.402], [7.83, 3.545, 24.45], [7.752, 9.261, 16.76], [6.08, 3.865, 22.635], [0.896, 10.402, 20.817], [7.831, 8.794, 24.451], [4.329, 8.791, 24.449], [7.828, 4.983, 22.924], [0.936, 2.464, 20.652], [7.938, 8.633, 18.638], [6.277, 10.941, 17.06], [7.869, 7.842, 20.545], [2.58, 3.863, 22.629], [4.327, 3.542, 24.449], [4.601, 9.002, 19.25], [7.824, 1.104, 24.399], [9.567, 1.144, 22.439], [5.963, 7.479, 18.634], [6.446, 10.007, 18.978], [0.832, 3.541, 24.448], [2.575, 1.139, 22.438], [0.865, 3.81, 19.108], [7.782, 5.238, 20.717], [2.624, 10.681, 15.646], [2.94, 1.424, 17.078], [0.654, 8.573, 17.198], [10.21, 4.405, 17.384], [5.514, 9.75, 15.583], [0.83, 10.229, 22.922], [9.578, 9.118, 22.635], [6.075, 1.142, 22.439], [0.826, 1.1, 24.392], [4.329, 4.98, 22.922], [2.576, 6.389, 22.437], [9.518, 9.935, 19.001], [9.105, 6.904, 18.436], [6.08, 7.643, 24.023], [6.073, 6.392, 22.437], [5.964, 6.385, 20.4], [9.604, 2.539, 18.984], [2.823, 8.162, 18.859], [4.33, 1.1, 24.394], [0.701, 7.648, 20.326], [6.08, 9.116, 22.635], [2.509, 2.858, 18.61], [9.567, 6.393, 22.438], [5.951, 1.228, 20.278], [1.005, 9.195, 19.028], [9.579, 3.867, 22.635], [2.58, 2.394, 24.022], [2.536, 6.546, 20.221], [4.329, 6.349, 24.393], [1.773, 5.689, 18.509], [7.855, 11.068, 20.861], [0.706, 5.136, 20.732], [1.095, 2.603, 16.091], [7.416, 4.911, 14.547], [9.054, 5.82, 12.953], [4.374, 2.381, 20.544], [4.439, 7.723, 20.753], [4.305, 10.376, 20.719], [7.331, 8.671, 14.704], [6.527, 4.332, 16.574], [0.172, 6.59, 17.063], [4.232, 6.988, 15.771], [8.093, 3.12, 17.543], [9.407, 7.077, 15.187], [3.642, 3.645, 13.652], [5.838, 3.475, 14.281], [1.855, 10.955, 18.542], [10.186, 10.712, 15.991], [0.611, 5.242, 15.104], [4.029, 10.238, 14.099], [6.496, 6.738, 14.781]]}, "run_times": ["melt and quench of 2 cells with the learned potential PET-MAD, 64 runs (163 atoms): 3,443 to 9,035 s each on 4 vCPUs (AMD EPYC, Intel Xeon).", "r²SCAN relaxation in VASP, 128 runs (163 atoms): 1,469 to 5,126 s each on 16 vCPUs (AMD EPYC, Intel Xeon).", "HSE06 single point in VASP, 4 runs (163 atoms): 1,320 to 2,649 s each on 16 vCPUs (AMD EPYC, Intel Xeon)."]}